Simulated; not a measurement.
{"formula": "Sr2Zn3SnGe4", "space_group": "P-4m2", "property": "electric field gradients and quadrupole couplings", "method": {"name": "r²SCAN", "program": "dft", "known_error": "In our tests on 74 crystals, 83 quadrupole couplings of various elements lay typically 10% from the measured ones, and within 25% four times in five, though small ones can be far off."}, "notes": ["The gradients are for atoms at rest. Vzz is the tensor's principal value of largest size. A coupling is the size of eQVzz/h, for the isotope's tabulated quadrupole moment Q (Stone, IAEA, INDC(NDS)-0833, 2021). A site's number counts its element's sites in the structure's order.", "Spin–orbit coupling is left out, which can move the gradients at and beside Sn. In our tests it moved some heavy elements' by next to nothing, and Bi's in Bi₂Se₃ by over half."], "caution": "Some of these results are doubtful; see the notes after them.", "values": {"sites": {"Sr": {"Vzz_1e21_V_per_m2": 0.7, "asymmetry": 0.53, "isotope": "87Sr", "quadrupole_coupling_size_MHz": 5.13, "highest_NQR_line_MHz": 0.835}, "Zn1": {"Vzz_1e21_V_per_m2": -1.48, "asymmetry": 0.0, "Vzz_axis": "along c", "isotope": "67Zn", "quadrupole_coupling_size_MHz": 4.37, "highest_NQR_line_MHz": 1.31}, "Zn2": {"Vzz_1e21_V_per_m2": -0.84, "asymmetry": 0.32, "Vzz_axis": "along c (towards a neighbouring Ge)", "isotope": "67Zn", "quadrupole_coupling_size_MHz": 2.47, "highest_NQR_line_MHz": 0.726}, "Sn": {"Vzz_1e21_V_per_m2": -14.3, "asymmetry": 0.0}, "Ge1": {"Vzz_1e21_V_per_m2": -13.4, "asymmetry": 0.0, "isotope": "73Ge", "quadrupole_coupling_size_MHz": 63.4, "highest_NQR_line_MHz": 10.6}, "Ge2": {"Vzz_1e21_V_per_m2": -14.3, "asymmetry": 0.0, "isotope": "73Ge", "quadrupole_coupling_size_MHz": 67.5, "highest_NQR_line_MHz": 11.3}, "Ge3": {"Vzz_1e21_V_per_m2": 7.79, "asymmetry": 0.04, "isotope": "73Ge", "quadrupole_coupling_size_MHz": 36.9, "highest_NQR_line_MHz": 6.15}}}, "structure": {"cell": {"a": 4.603, "c": 10.401}, "sites": [["Sr", "2g", 0, 0.5, 0.2659], ["Zn", "1a", 0, 0, 0], ["Zn", "2g", 0, 0.5, 0.6201], ["Sn", "1b", 0.5, 0.5, 0], ["Ge", "1c", 0.5, 0.5, 0.5], ["Ge", "1d", 0, 0, 0.5], ["Ge", "2g", 0, 0.5, 0.8603]], "relaxed_in": "r²SCAN", "starting_structure": "a calculated one from the Alexandria database"}, "ground_state": {"method": "r²SCAN", "program": "dft", "energy_above_hull_meV_per_atom": 82, "magnetic_order": "none"}, "notes_on_the_results": {"notes": ["At Sr, Sn, Ge1, Ge2 and Ge3, a coarser mesh of k-points may change the gradient by up to a quarter, or by 0.04 × 10²¹ V/m² where it is small."]}, "run_times": {"this_property": ["r²SCAN single point with electric field gradients (10 atoms, 1,800 k-points): 29 s on 16 vCPUs (AMD EPYC).", "r²SCAN single point with electric field gradients (10 atoms, 800 k-points): 55 s on 4 vCPUs (AMD EPYC).", "Together these used 11 vCPU-minutes."]}}